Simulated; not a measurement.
{"formula": "YSbSe3", "space_group": "P2_1/m", "property": "point defect", "of": {"defect": "Sb on Se's site", "site": ["Se", "2e", 0.4211, 0.25, 0.3424]}, "method": {"name": "r²SCAN+rVV10 supercell at one k-point, searched from several starting structures in PBEsol, corrected for its size, and set against HSE06's band edges", "program": "VASP 6.6.1, with our DFT code for the band edges and the permittivity, and pydefect 0.10.1 for the correction"}, "notes": ["Only the nearest neighbours are listed, so longer bonds may be left out.", "The remaining notes are on the crystal's structure and ground state.", "Without spin–orbit coupling, a narrow gap in r²SCAN+rVV10 of a compound of Sb, Te, Hg or Tl can be too wide as well as too narrow."], "caution": "Some of these results are doubtful; see the notes after them.", "structure": {"cell": {"a": 7.237, "b": 4.044, "c": 9.69, "beta": 90.37}, "sites": [["Y", "2e", 0.0745, 0.25, 0.1839], ["Sb", "2e", 0.4128, 0.25, 0.7979], ["Se", "2e", 0.1, 0.25, 0.6569], ["Se", "2e", 0.4211, 0.25, 0.3424], ["Se", "2e", 0.7718, 0.25, 0.9921]], "relaxed_in": "r²SCAN+rVV10", "starting_structure": "a calculated one from the Alexandria database"}, "values": {"host_band_gap_eV": 1.33, "stable_charges": [0, -1], "transition_levels": [{"charges": "0/-1", "above_valence_band_eV": 0.43, "below_conduction_band_eV": 0.9}], "formation_energy_with_fermi_level_at_valence_band_top_eV": {"+1": 1.35, "0": 1.31, "-1": 1.75}, "formation_energy_with_fermi_level_in_mid_gap_eV": 1.08, "growth_for_these_energies": {"favours_the_defect": "most", "chemical_potentials_from_elements_at_0_K_eV": {"Sb": 0.0, "Se": -0.48}, "in_equilibrium_with": ["the phases into which the crystal would decompose, in its place", "elemental Sb", "solid Sb₂Se₃ from the Materials Project"]}, "opposite_growth": {"chemical_potentials_from_elements_at_0_K_eV": {"Sb": -0.37, "Se": -0.23}, "in_equilibrium_with": ["the phases into which the crystal would decompose, in its place", "solid Sb₂Se₃ from the Materials Project", "solid Y₂Se₃ from the Materials Project", "solid Y₈Se₁₅ (structure by analogy)"], "adds_to_formation_energy_eV": 0.62}, "unpaired_electrons": {"0": 1, "-1": 0}, "capture_of_a_carrier": {"charge_before": 0, "captures": "electron", "zero_phonon_line_eV": 0.9, "relaxation_energy_eV": 0.22, "mean_phonon_energy_meV": 18, "huang_rhys_factor": 12.5, "classical_barrier_to_nonradiative_capture_eV": 0.52, "emission_peak_if_radiative_eV": 0.68, "emission_width_at_300_K_eV": 0.26}}, "ground_state": {"method": "r²SCAN+rVV10", "program": "our DFT code", "energy_above_hull_meV_per_atom": 30, "magnetic_order": "none"}, "notes_on_the_results": {"notes": ["Charges from +1 to −1 were calculated, in a supercell of 50 atoms whose images lie 10.9 Å apart. There, at one mean-value k-point, away from Γ, VASP relaxed ten defect structures with PBEsol, and then, with r²SCAN+rVV10, the best at each charge that the defect held. A relaxation stops, often at its first step in the second functional, once it is predicted to gain under 4 meV more in the first or 8 meV in the second, and that gain is counted. One that runs out of steps may have up to 50 meV left. The size correction (after Kumagai and Oba) uses a static permittivity of 8 to 28 by axis. Of three sites it is on the one that is lowest at a charge of −1, by 0.39 and 0.65 eV in PBEsol. Its other charges were started only there, and on another site its levels may differ.", "Aligned by the mean electrostatic potential, HSE06's valence-band top lies 0.14 eV below r²SCAN+rVV10's, and its conduction-band bottom 0.16 eV above r²SCAN+rVV10's, whose gap is 1.03 eV with the supercell's settings. These values leave out spin–orbit coupling, which narrows the ground state's gap by 0.05 eV. Unless it is said below, a deep level stays put while those edges move, so its depth changes by that edge's shift.", "No positive state was found to be stable in the gap (though the crossing (+1/0) lies only 0.04 eV inside the valence band).", "At a charge of −1, it has 2 Sb at 2.84 Å and 1 Y at 3.12 Å, where Se had 2 Sb at 2.72 Å and 1 Y at 2.93 Å, and lies 0.4 Å off the site. At a charge of 0, with one unpaired electron and 41% of the atoms' spin on one Sb, it has 2 Sb at 2.87 Å and 1 Y at 3.18 Å, where Se had 2 Sb at 2.72 Å and 1 Y at 2.93 Å, and lies 0.3 Å off the site.", "These energies put the crystal 30 meV per atom above its competing phases of other formulas, so it is taken as level with them, which narrows the chemical potentials' range or fixes them.", "At a charge of 0 the defect can capture an electron from the conduction-band bottom, which frees 0.90 eV. The atoms then move, by 2.7 amu^½ Å in mass-weighted distance, and give 0.22 eV to phonons, so the emission peaks at 0.68 eV. Of that relaxation, 0.10 eV is the correction for the cell's size, mostly for the ions' polarisation beyond it. The motion and its forces are only those within the cell. By the forces that set off that motion, the phonons' mean energy is 18 meV, and so the Huang–Rhys factor is 12. That makes the band 0.15 eV wide at half its height in the cold, and 0.26 eV at 300 K. The two states' parabolas cross 0.52 eV up, which is the classical barrier to capture without light. Any error in HSE06's gap passes into these energies. Stiff modes rule the phonons' mean energy, so the Huang–Rhys factor is a lower bound. In our tests in GaN, this method's emission peaks were 0.15 to 0.9 eV too low."], "on_the_method": {"known_error": "This sort of defect wasn't checked systematically, but donors' levels deeper than 0.1 eV were 0.4 eV from measured ones on average, and anion vacancies' 0.6 eV; formation energies were 0.5 eV off for Schottky and Frenkel pairs, nearly all in halides, and a like calculation of neutral oxygen vacancies was 0.8 eV off."}}, "run_times": {"this_property": ["Our DFT code, r²SCAN single point, 2 runs (10 atoms): 13 s (36 k-points) and 20 s (140 k-points) on 4 vCPUs (AMD EPYC).", "Our DFT code, r²SCAN single point with band energies (10 atoms, 36 k-points, bands at 86 k-points): 12 s on 16 vCPUs (AMD EPYC).", "Our DFT code, r²SCAN single point with band energies, 2 runs (10 atoms, 36 k-points): 12 s (bands at 22 k-points) and 22 s (bands at 29 k-points) on 4 vCPUs (AMD EPYC).", "Our DFT code, HSE06 single point with band energies (10 atoms, 72 k-points, bands at 3 k-points): 4.0 min on 16 vCPUs (Intel Xeon).", "Our DFT code, r²SCAN single point with band energies (10 atoms, 72 k-points, bands at 4 k-points): 11 s on 4 vCPUs (Intel Xeon 6975P-C).", "Our DFT code, r²SCAN DFPT Γ-point phonons, permittivity and Born charges with their ground state (10 atoms, 96 k-points, further k-points of its own for the field's response): 68 s on 16 vCPUs (AMD EPYC).", "pydefect, finite-size charge corrections, 12 runs: 2 to 3 s each on 4 vCPUs (AMD EPYC), summing to 27 s.", "Its runs, timed or not, include those on the perfect crystal, and any on an element, but not those behind its hull of competing phases."]}}